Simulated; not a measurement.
{"what": "The passage of one W atom through monolayer h-BN with a single B vacancy.", "series": ["Metals through monolayer h-BN with a single B vacancy (the metal changes)", "W through monolayer h-BN with a single B vacancy, under biaxial tension (the strain changes)", "W through openings in monolayer h-BN (the opening changes)"], "method": "Plane-wave PAW DFT in our DFT code, with a smooth cutoff about 510 eV, Gaussian smearing of 0.01 eV, a dipole correction and a search for lower electronic states at each minimum and top. Structures, and every value that names no other method, are from r²SCAN+rVV10 on Γ alone, at its own lattice constant. The values of HSE06+rVV10, rev-vdW-DF2, RPBE are single points at those structures, and not their own minima or saddles. HSE06's rVV10 has our DFT code's own fitted damping. RPBE has no dispersion. The periodic cell is neutral, with one guest, and the sheet free-standing, with no substrate, metal film or field. Energies are static, with no zero-point or thermal terms, and with collinear spin and no spin–orbit coupling.", "search": "The learned potential PET-MAD-S 1.6 proposed the structures: it dropped the atom on up to ten spots of each face (or of one, where they're alike) and put it at 16 random places in the sheet, all within 2.3 Å of the defect's middle, and relaxed 10 ways through, of which 3 had their minima relaxed in DFT. The minima and tops given here were then relaxed in r²SCAN+rVV10, with every atom free and the cell fixed, the tops by a climbing elastic band. The atom was also dropped into the widest channel in r²SCAN+rVV10 itself. The path is the lowest over all those hops, which may be joined through copies by symmetry. Hops that looked far lower than the highest weren't climbed. No path was tried on which the atom stays behind in place of one of the sheet's, so a lower route may exist.", "lab_check": "The barriers are unchecked, as we found no measured one for a metal's passage through a known opening. Against related measurements, mostly on supported sheets or bulk crystals, r²SCAN+rVV10 missed two of our marks. Taking a top under the free atom's energy plus 0.3 eV as passable, it gave 4 of 5 reported outcomes (3 of them inferred with DFT's help), but not the only one that was blocked, Au at bilayer silica. For K on graphene it gave a binding 46% (0.46 eV) stronger, and a height just over 7% lower, than those on graphite, against marks of 25% and 7%. It met our marks on 6 bond lengths in graphene's holes (1.2% off on average; 4 are EXAFS fits of N-doped carbon powders) and on adatoms' sites and magnetism (5 of 6 right, but not Co's site).", "known_errors": "The search can miss a lower path or minimum. A second one, with other random starts and twice the effort, moved 5 of 58 random cases' barriers by over 0.1 eV: one down by 0.4 eV (53%), and four up by 8 to 14%. Another learned potential led DFT to a barrier over 0.1 eV lower in 2 of 27 (by 4 to 5%), and to such a deeper minimum in 1 of 28 (by 7% of its binding). Cells about twice as large moved 10 barriers by 0.05 eV on average (1.5% of their mean, but 45% of the smallest), and their binding energies by up to 7%, though the cases that depend most on the k-mesh weren't among them. In 4 cases VASP, on the same structures, differed by up to 0.02 eV in the barrier (at most 8%) and up to 0.13 eV in the binding energy (29% of that one).", "definitions": "A minimum counts if the guest has pulled none of the sheet's atoms from its place and lies within 3.1 Å of the defect's axis, or else only where no other was found. A landing is the lowest such one that an atom dropped from that side relaxed into, which can lie within the sheet, or at which the proposed paths stopped at over 0.5 Å from the middle on that side, if the way from there has the same top. A barrier is the path's top over that landing, so it leaves out the energy to get away again afterwards. The binding energy is the free atom's and the empty sheet's, less that of the deepest minimum that counts, which needn't lie on the path. A height is over the sheet's middle plane, as that lies about the atom. The solid metal is bcc W.", "empty_sheet": {"cell": "N36B35", "unstrained_lattice_constant_A": 2.499, "faces_are_alike": true, "widest_straight_channel_radius_to_the_nuclei_A": 1.56, "buckling_A": 0.51, "cell_moment_muB": {"r²SCAN+rVV10": 1.0, "HSE06+rVV10": 1.0, "rev-vdW-DF2": 1.0, "RPBE": 1.0}, "highest_filled_and_lowest_empty_level_from_the_upper_vacuum_eV": {"r²SCAN+rVV10": [-6.07, -4.8], "HSE06+rVV10": [-6.62, -4.47]}, "about": "This is the lowest form that was found from starts near the plain cut. One whose atoms have hopped to other sites could be lower.", "largest_move_as_the_opening_relaxed_A": 0.3}, "free_atom_moment_muB": {"r²SCAN+rVV10": 6.0, "HSE06+rVV10": 6.0, "rev-vdW-DF2": 6.0, "RPBE": 6.0}, "outcome": "In r²SCAN+rVV10 the cell's moment is 3 μB at the upper landing and 1 at the top, so the barrier assumes that the spin changes freely on the way. In r²SCAN+rVV10 the opening holds the atom 10.1 eV more tightly than the perfect sheet does, so getting away costs more than passing.", "energies": {"barrier_from_above_eV": {"r²SCAN+rVV10": 1.48, "HSE06+rVV10": 1.48, "rev-vdW-DF2": 1.24, "RPBE": 1.54}, "binding_energy_eV": {"r²SCAN+rVV10": 10.47, "HSE06+rVV10": 10.74, "rev-vdW-DF2": 10.79, "RPBE": 9.85}, "top_over_the_free_atom_eV": {"r²SCAN+rVV10": -8.99, "HSE06+rVV10": -9.26, "rev-vdW-DF2": -9.55, "RPBE": -8.31}, "deepest_minimum_over_the_solid_metal_eV": {"r²SCAN+rVV10": -2.11}, "top_over_the_solid_metal_eV": {"r²SCAN+rVV10": -0.63}, "deepest_minimum_over_an_adatom_on_the_perfect_sheet_eV": {"r²SCAN+rVV10": -10.13, "HSE06+rVV10": -10.42, "rev-vdW-DF2": -10.44, "RPBE": -9.97}, "top_over_an_adatom_on_the_perfect_sheet_eV": {"r²SCAN+rVV10": -8.65, "HSE06+rVV10": -8.94, "rev-vdW-DF2": -9.2, "RPBE": -8.42}}, "agreement": {"barrier_from_above": "The 4 functionals span 0.30 eV (20% of r²SCAN+rVV10's value), and agree on the sign.", "binding_energy": "The 4 functionals span 0.94 eV (9% of r²SCAN+rVV10's value), and agree on the sign.", "top_over_the_free_atom": "The 4 functionals span 1.24 eV (14% of r²SCAN+rVV10's value), and agree on the sign."}, "rates": {"about": "log₁₀ of the passages a second of an atom at the upper landing, by Arrhenius's law with an assumed, and not calculated, attempt frequency of 10¹³ per second. It leaves out getting away on the far side, and the atom's leaving by easier ways.", "at_100_C": {"r²SCAN+rVV10": -7.0, "HSE06+rVV10": -7.0, "rev-vdW-DF2": -3.7, "RPBE": -7.8, "spread_in_decades": 4.1}, "at_400_C": {"r²SCAN+rVV10": 1.9, "HSE06+rVV10": 1.9, "rev-vdW-DF2": 3.7, "RPBE": 1.5, "spread_in_decades": 2.2}}, "landing_from_above": {"height_A": 1.32, "nearest_neighbours_A": {"N": [1.93, 1.93, 1.93]}, "guest_hirshfeld_moment_muB": 2.52, "guest_bader_charge_e": 1.48, "largest_move_of_a_sheet_atom_A": 1.04, "cell_moment_muB": {"r²SCAN+rVV10": 3.0, "HSE06+rVV10": 3.0, "rev-vdW-DF2": 3.0, "RPBE": 3.0}, "highest_filled_and_lowest_empty_level_from_the_upper_vacuum_eV": {"r²SCAN+rVV10": [-4.06, -1.99], "HSE06+rVV10": [-4.63, -1.77]}}, "top_of_the_path": {"height_A": -0.07, "nearest_neighbours_A": {"N": [1.86, 1.87, 1.87], "B": [2.43, 2.47, 2.6, 2.65]}, "guest_hirshfeld_moment_muB": 0.68, "guest_bader_charge_e": 1.53, "largest_move_of_a_sheet_atom_A": 0.76, "cell_moment_muB": {"r²SCAN+rVV10": 1.0, "HSE06+rVV10": 1.0, "rev-vdW-DF2": 1.0, "RPBE": 1.0}, "highest_filled_and_lowest_empty_level_from_the_upper_vacuum_eV": {"r²SCAN+rVV10": [-3.62, -2.23], "HSE06+rVV10": [-4.14, -1.93]}, "energy_of_bending_the_sheet_alone_eV": 1.19}, "path": {"about": "From above to below, in r²SCAN+rVV10. Energies count from the landing from above, and the images' include the smearing's entropy.", "steps": [{"minimum_eV": 0.0, "height_A": 1.32, "nearest_neighbours_A": {"N": [1.93, 1.93, 1.93]}}, {"hop": "climbed", "top_eV": 1.48, "images_height_A": [1.32, 1.25, 0.94, -0.07, -1.08, -1.26, -1.32], "images_eV": [0.0, 0.19, 0.83, 1.48, 0.51, 0.16, 0.0], "images_cell_moment_muB": [3.0, 3.0, 3.0, 1.0, 3.0, 3.0, 3.0]}, {"minimum_eV": 0.0, "height_A": -1.32, "nearest_neighbours_A": {"N": [1.93, 1.93, 1.93]}}], "crosses_this_far_from_the_axis_A": 0.2}, "structures": {"about": "Cartesian positions in Å, from r²SCAN+rVV10, of the guest and of 24 of the sheet's atoms about its way.", "cell": [[14.996, 0.0, 0.0], [-7.498, 12.987, 0.0], [0.0, 0.0, 14.0]], "empty": ["N 1.34 -0.78 0.00", "B -1.26 2.16 0.10", "N 0.02 1.59 0.26", "N -1.25 3.62 0.09", "B 1.22 -2.18 0.00", "N 2.50 -2.89 0.01", "B 2.50 0.03 0.00", "N 3.75 -0.72 -0.01", "B 1.28 2.18 0.10", "N 2.52 1.46 0.01", "B 0.00 4.34 0.08", "N 1.26 3.63 0.08", "B 3.74 -2.16 0.00", "B 3.76 2.18 0.00", "N -3.76 -0.73 -0.09", "B -3.75 -2.17 -0.08", "N -2.51 -2.91 -0.08", "B -2.50 0.01 -0.10", "N -1.37 -0.81 -0.26", "B -3.75 2.16 0.00", "N -2.50 1.44 0.00", "B 0.00 -4.35 0.00", "B -1.25 -2.20 -0.10", "N -0.01 -2.91 -0.02"], "landing_from_above": ["W 0.00 0.00 1.77", "N 1.44 -0.83 0.78", "B -1.26 2.23 0.40", "N 0.00 1.66 0.78", "N -1.26 3.63 0.05", "B 1.30 -2.21 0.40", "N 2.51 -2.91 0.06", "B 2.56 -0.02 0.40", "N 3.77 -0.72 0.06", "B 1.26 2.23 0.40", "N 2.50 1.45 0.35", "B 0.00 4.34 -0.02", "N 1.26 3.63 0.06", "B 3.76 -2.17 -0.01", "B 3.75 2.16 0.10", "N -3.77 -0.72 0.06", "B -3.76 -2.17 -0.02", "N -2.51 -2.91 0.06", "B -2.56 -0.02 0.40", "N -1.44 -0.83 0.78", "B -3.75 2.16 0.09", "N -2.50 1.45 0.35", "B 0.00 -4.32 0.10", "B -1.30 -2.21 0.40", "N 0.00 -2.89 0.35"], "top_of_the_path": ["W -0.16 0.14 -0.15", "N 1.45 -0.79 -0.36", "B -1.27 2.25 0.31", "N -0.05 1.67 0.89", "N -1.26 3.66 0.14", "B 1.31 -2.21 -0.40", "N 2.54 -2.92 -0.23", "B 2.58 -0.01 0.03", "N 3.81 -0.74 0.10", "B 1.26 2.22 0.48", "N 2.49 1.43 0.33", "B 0.00 4.35 0.19", "N 1.26 3.64 0.29", "B 3.77 -2.18 -0.04", "B 3.75 2.16 0.27", "N -3.81 -0.74 -0.10", "B -3.77 -2.18 -0.16", "N -2.53 -2.91 -0.32", "B -2.61 -0.03 -0.34", "N -1.55 -0.78 -0.99", "B -3.74 2.15 0.04", "N -2.47 1.41 0.01", "B 0.00 -4.32 -0.36", "B -1.32 -2.19 -0.62", "N 0.00 -2.87 -0.56"]}, "run_times": ["relaxation with r²SCAN+rVV10 in our DFT code (2 atoms): 4 s on 8 vCPUs (AMD EPYC).", "starting structures, relaxed by the learned potential PET-MAD-S 1.6 (71 atoms): 75 s on 4 vCPUs (AMD EPYC).", "r²SCAN+rVV10 relaxations in our DFT code, with searches for lower electronic states, 19 runs (71 to 72 atoms): 71 to 225 s each on 16 vCPUs (AMD EPYC).", "a search for resting places and paths, by the learned potential PET-MAD-S 1.6 (72 atoms): 586 s on 8 vCPUs (Intel Xeon).", "r²SCAN+rVV10 climbing elastic band in our DFT code, with a search for lower electronic states at its top, 3 runs (72 atoms): 711 to 1,133 s each on 16 vCPUs (AMD EPYC).", "single points in our DFT code, with searches for lower electronic states, by r²SCAN+rVV10, rev-vdW-DF2, RPBE, 4 runs (1 to 72 atoms): 49 to 182 s each on 16 vCPUs (AMD EPYC).", "HSE06+rVV10 single point in our DFT code, started from r²SCAN+rVV10's, with searches for lower electronic states, 4 runs (1 to 72 atoms): 19 to 27 s each on one H200.", "single points in our DFT code, with searches for lower electronic states, by r²SCAN+rVV10 (71 atoms): 62 s on 16 vCPUs (AMD EPYC).", "r²SCAN+rVV10 relaxation of the solid metal in our DFT code (1 atoms): 9 s on 8 vCPUs (AMD EPYC)."]}